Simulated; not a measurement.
{"formula": "CoZnGa4", "space_group": "Ibam", "property": "plasma frequency and Fermi velocity", "method": {"name": "r²SCAN", "program": "The DFT code and BoltzTraP2 26.3.1", "known_error": "In our tests on 28 metals, its plasma frequencies missed the measured ones by 13% in the median and were mostly too high, most of all in the magnets Fe and FeSn, at 1.7 and 2.6 times the measured."}, "notes": ["BoltzTraP2 interpolated the bands from 200 irreducible k-points. The sums over the Fermi surface are at 300 K, without spin–orbit coupling. The plasma frequency is Drude's, unscreened. All electrons are taken to have one mean free path λ, which isn't calculated. Correlations that make electrons heavier are left out.", "The remaining notes are on the crystal's structure and ground state.", "r²SCAN puts the magnetic metals Cr, Fe and Co too low in energy beside many of their compounds, so one that has been made can seem unstable, most of all where that element is among its competing phases."], "structure": {"cell": {"a": 8.062, "b": 9.714, "c": 5.087}, "sites": [["Co", "4a", 0, 0, 0.25], ["Zn", "4b", 0.5, 0, 0.25], ["Ga", "8j", 0.1066, 0.1883, 0], ["Ga", "8j", 0.2367, 0.9115, 0]], "relaxed_in": "r²SCAN", "starting_structure": "a calculated one from the Alexandria database"}, "values": {"plasma_frequency_eV": 3.61, "rms_fermi_velocity_1e5_m_per_s": 6.1, "resistivity_times_mean_free_path_1e-16_ohm_m2": 24.4, "lowest_plasma_frequency_eV": 3.22, "highest_plasma_frequency_eV": 3.94, "resistivity_times_mean_free_path_along_best_axis_1e-16_ohm_m2": 19.8, "resistivity_times_mean_free_path_along_worst_axis_1e-16_ohm_m2": 32.2}, "ground_state": {"method": "r²SCAN", "program": "dft", "energy_above_hull_meV_per_atom": 80, "magnetic_order": "none"}, "notes_on_the_results": {"notes": ["The plasma frequency is 3.94 eV along a, 3.62 along c and 3.22 along b, with a root mean square of 3.61. On their own k-mesh, these sums have 0.22 states per eV and atom at the Fermi level.", "The resistivity times λ is 19.8 × 10⁻¹⁶ Ω m² along a, 24.1 along c and 32.2 along b, with a harmonic mean of 24.4."]}, "run_times": {"this_property": ["r²SCAN single point with band energies, 3 runs (12 atoms, 256 k-points): from 7 s (bands at 71 k-points) to 24 s (bands at 320 k-points) on 16 vCPUs, summing to 46 s.", "BoltzTraP2, band interpolation and Boltzmann transport, 2 runs (12 atoms, 5 bands): 7 s (200 irreducible k-points) and 8 s (71 irreducible k-points) on 4 vCPUs (Intel Xeon).", "Together these used 13 vCPU-minutes."]}}